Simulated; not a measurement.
{"formula": "Rb2LuScS4", "space_group": "P-3m1", "property": "band gap", "method": {"name": "HSE06, without phonons or spin–orbit coupling, but for the values that name the coupling", "program": "dft", "known_error": "In our tests on 150 semiconductors to which it gave 1 to 4 eV, HSE06 missed the measured gap by 0.3 eV on average, and was up to about 1 eV too narrow in ionic ones."}, "notes": ["In our tests on 16 gaps under 4 eV, HSE06 with the coupling was 0.2 eV narrower than measured on average, and it can be 1 eV narrower in an ionic crystal."], "structure": {"cell": {"a": 3.89, "c": 15.142}, "sites": [["Rb", "2d", "1/3", "2/3", 0.2531], ["Lu", "1a", 0, 0, 0], ["Sc", "1b", 0, 0, 0.5], ["S", "2d", "1/3", "2/3", 0.5906], ["S", "2d", "1/3", "2/3", 0.9029]], "relaxed_in": "r²SCAN+rVV10", "starting_structure": "a calculated one from the Open Quantum Materials Database"}, "values": {"band_gap_eV": 2.97, "gap_type": "indirect", "valence_top_at": "Γ", "conduction_bottom_at": "M", "least_direct_gap_eV": 3.74, "least_direct_gap_at": "Γ", "band_gap_with_spin_orbit_eV": 2.92}, "ground_state": {"method": "r²SCAN+rVV10", "program": "dft", "energy_above_hull_meV_per_atom": 4, "band_gap_eV": 2.23, "magnetic_order": "none"}, "notes_on_the_results": {"notes": ["The gap with spin–orbit coupling is HSE06's, less the 0.05 eV that the coupling takes from the gap in r²SCAN on this structure."]}, "run_times": {"this_property": ["HSE06 single point with band energies (8 atoms, 72 k-points, bands at 1 k-point): 28 s on 16 vCPUs (Intel Xeon).", "r²SCAN single point, 2 runs (8 atoms): 10 s (225 k-points) and 11 s (72 k-points) on 4 vCPUs (Intel Xeon).", "r²SCAN single point with band energies, 2 runs (8 atoms, 72 k-points): 11 s (bands at 10 k-points) and 13 s (bands at 56 k-points) on 4 vCPUs (Intel Xeon).", "r²SCAN+SOC single point with band energies (8 atoms, 72 k-points, with a search for the band edges over many further k-points): 10 s on 16 vCPUs (Intel Xeon).", "Together these used 13 vCPU-minutes.", "Of these, the runs added for a study of the band edges with spin–orbit coupling (methods run: r²SCAN, r²SCAN+SOC) used 5.7 vCPU-minutes.", "A calculation may also rest on runs that weren't added for it."]}}